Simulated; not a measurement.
{"formula": "PtSO4", "space_group": "I222", "property": "spin–orbit splittings at the band edges", "method": {"name": "r²SCAN with spin–orbit coupling", "program": "dft", "known_error": "In our tests on 11 semiconductors with no atom heavier than tellurium, r²SCAN's split-off energies were typically 5% under the measured ones (in Carrier and Wei, arXiv:cond-mat/0403409), while its gaps are usually too narrow, and its spin splittings have had only one test against measurement (Sakano et al., arXiv:1205.3005)."}, "notes": ["The bands, and so the gap, were made self-consistent with spin–orbit coupling, with no atom moved.", "Coordinates of k are in the reciprocal axes of the conventional cell.", "The remaining notes are on the crystal's structure and ground state.", "In our tests on compounds of Rh, Ir, Pd, Pt or Au with oxygen or a halogen, the gap in r²SCAN+rVV10 was typically 30 to 50% narrower than HSE06's, which may itself be too wide.", "With spin–orbit coupling a gap in r²SCAN+rVV10 is usually too narrow, so it needn't be nearer the real one than the gap without."], "caution": "Some of these results are doubtful; see the notes after them.", "values": {"r²SCAN_gap_without_the_coupling_eV": 2.06, "r²SCAN_gap_with_the_coupling_eV": 1.92, "valence_top_at": "near k = (0.5, 0.5, 0.17)", "conduction_bottom_at": "near k = (0, 0, 0.04)", "valence_spin_splitting_meV": 19, "valence_spin_splitting_coefficient_α_eV_Å": 0.1, "conduction_spin_splitting_meV": 9, "conduction_spin_splitting_coefficient_α_eV_Å": 0.16}, "structure": {"cell": {"a": 3.967, "b": 8.239, "c": 9.764}, "sites": [["Pt", "4i", 0, 0, 0.2691], ["S", "2a", 0, 0, 0], ["S", "2d", 0, 0.5, 0], ["O", "8k", 0.2116, 0.0975, 0.9031], ["O", "8k", 0.2125, 0.3893, 0.0849]], "relaxed_in": "r²SCAN+rVV10", "starting_structure": "a calculated one from the Open Quantum Materials Database"}, "ground_state": {"method": "r²SCAN+rVV10", "program": "dft", "energy_above_hull_meV_per_atom": 111, "magnetic_order": "none"}, "notes_on_the_results": {"notes": ["r²SCAN's gap with the coupling, 1.92 eV, is well under HSE06's with spin–orbit coupling, 3.43, which can make the spin splittings many times too large.", "Without the coupling, neither edge is a threefold level that lies clear of the other bands, so no split-off energy is given.", "Spins at the valence edge: the band's two branches lie 19 meV apart. The edge lies 0.107 Å⁻¹ from the zone-boundary point k = (0.5, 0.5, 0), where time reversal makes them meet, and 4.2 meV higher than the band there. Near that point they part by 2αk, with a linear coefficient α of 0.10 eV Å along [0 0 1], under 0.05 roughly along [3 −1 0], and next to nothing at right angles to both. The spins keep mostly to one axis, along [0 0 1]. Their component along it makes up 98% of their squared length, with each direction of k weighted by its splitting squared. But the spin–orbit field that splits the branches keeps less to one axis than the spins do, since they follow it more fully along some axes than along others. The field's share, which is the largest α² over the sum of α² along α's three principal axes, is 81%, and counts as the overall share. Rashba's pattern makes up 0% of the spins' squared length, with the same weights.", "Spins at the conduction edge: the band's two branches lie 8.7 meV apart. The edge lies 0.027 Å⁻¹ from Γ, where time reversal makes them meet, and 1.5 meV lower than the band there. Near Γ they part by 2αk, with a linear coefficient α of 0.16 eV Å along [0 0 1], 0.07 along [1 0 0], and next to nothing at right angles to both. The spins turn the opposite way to k as k goes round the point, in Dresselhaus's pattern. Their component along any one axis makes up at most 84% of their squared length, with each direction of k weighted by its splitting squared. Rashba's pattern makes up 0% of the spins' squared length, with the same weights.", "The remaining notes are on the crystal's structure and ground state.", "The crystal lies 111 meV per atom above another structure of this formula, one from OQMD in space group P4_2/m."]}, "run_times": {"this_property": ["r²SCAN single point, 2 runs (12 atoms): 6 s (72 k-points) and 22 s (288 k-points) on 4 vCPUs (Intel Xeon).", "r²SCAN single point with band energies, 2 runs (12 atoms, 72 k-points): 14 s (bands at 43 k-points) and 23 s (bands at 101 k-points) on 4 vCPUs (Intel Xeon).", "r²SCAN+SOC single point with band energies (12 atoms, 72 k-points, with a search for the band edges over many further k-points): 26 s on 16 vCPUs (Intel Xeon).", "Together these used 11 vCPU-minutes."]}}